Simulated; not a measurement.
{"what": "The least recoil energy that knocks Mo off a surface, as in sputtering and in the ion step of plasma atomic layer etching", "surface": "bare Mo(110), then modified (added N: 3 in the cell, or 3.6 per nm²)", "kick": "It's given to the Mo atom, along the outward normal.", "series": "Other records change the material, its ending, the modifier, its coverage, the kicked atoms or the angle.", "method": "Born–Oppenheimer molecular dynamics in plane-wave PAW DFT, with r²SCAN in VASP, a cutoff of 400 eV and no dipole correction. It has a shifted 2×2 mesh, Gaussian smearing of 0.2 eV, whose free energy it follows, and the PAW files Mo and N.", "search": "The kicked atoms are given one common velocity, and the rest start still, at 0 K. Velocity Verlet moves them on VASP's forces, with no thermostat and a time step that keeps each move under about 0.1 Å. As bonds stretch, the electrons are solved again from spin-polarised starts, and a lower state is taken. A trial near the threshold then goes back to about where that state became the lower. The energy that it still gains is added to the outward motion of the kicked atoms and their ligands. A trial ends once the leading atom has turned back, or has come clear, with whatever it carries, by 2.5 Å more than the covalent radii's sum and at least 4 Å, or by 0.8 Å less once it's over the whole slab and pulled by under 0.2 eV/Å. One that does neither in 1.6 ps or 700 steps, or that nears the slab's next image, counts as not leaving. One that is clear counts as leaving if it has energy to spare. That is its kinetic energy along the normal, less the binding that remains and the numerical drift of the total energy, of which a hot molecule, or one with atoms that weren't kicked, is charged only its rise's share. The binding comes from the slab and the fragment calculated apart, each neutral and as it stands. Kicks are tried until one that takes it off and one that doesn't lie within 6%. That assumes that a stronger kick never does less, which can fail where the atom runs into others or can take them with it. Where that seemed likely, a weaker kick was tried too.", "limits": "This is one site and one direction, and counts only the first flight. What leaves is taken to be neutral, and the electrons stay in their lowest state that was found. Their total spin is free to change, which a real flight may be too quick for, and would then cost more. There are no vibrations, which would spread the threshold, and no spin–orbit coupling, which would lower it for a heavy open-shell atom. It isn't the ion energy at which sputtering begins, since an ion passes on only part of its energy, and that has to be turned outwards.", "check_against_measurements": "Three thresholds in r²SCAN were checked against electron-beam damage. A threshold's largest part is the energy to free an atom, which was checked by 24 elements' cohesive energies, without zero-point or spin–orbit terms. In r²SCAN those are a mean of 0.36 eV (6%) off, and the differences between elements 0.51 eV (25%), of which 94% have the right sign. The three thresholds meet the marks that were set beforehand, but those differences miss theirs, of 20%, so a comparison between elemental solids is rough. Mo's own cohesive energy is 5.70 eV, 16.5% under the measured one (Kittel, 2005). Its bonds to other elements weren't checked.", "slab": "Mo₆₀N₃, over 84 Å². The slab was cut from the bulk crystal, with 5 atomic layers. The lowest 2 are held at the bulk's places. The modified layer is the lowest, in r²SCAN+rVV10 in our DFT code, of those that learned potentials proposed after 6,840 trial structures. A plasma leaves a layer that is less ordered, and often thicker. Its lattice is r²SCAN+rVV10's, from our DFT code. Its free atoms were relaxed in r²SCAN in VASP, to a largest force of 0.04 eV/Å.", "threshold_in_r²SCAN": {"eV": 11.2, "between_eV": [10.89, 11.49], "found": "as the middle of those two kicks, to within 2.7%", "the_Mo_leaves_just_above_it_as": "Mo", "ratio_to_the_frozen_removal_energy": 1.28}, "the_kicked_atoms": {"about": "In r²SCAN, before the kick. Bonds are judged by distance, up to 1.25 times the covalent radii's sum, but none is counted between a compound's cations, and only one for an H on a non-metal. Bader's charges scatter by about 0.1 e between like atoms.", "kicked_mass_Da": 96.0, "depth_of_the_Mo_under_the_highest_atom_Å": 1.08, "bonds_to_the_rest_Å": {"Mo–Mo": [2.62, 2.67, 2.73, 2.75, 2.77, 2.83, 3.1, 3.11, 3.12, 3.17], "Mo–N": [1.96]}, "in_the_way": "Going straight, a kicked Mo would pass 1.64 Å from N 62. They're 1.96 Å apart at rest, and their covalent radii sum to 2.25. So it probably has to squeeze past, and the threshold may not be a measure of its bonds alone.", "Bader_charges_e": {"the_kicked_Mo": 0.34, "mean_of_the_atoms_that_hold_it": {"Mo": 0.14, "N": -1.15}}}, "frozen_removal_energy": {"about": "The energy to take the kicked atoms far away with every atom frozen, theirs and the slab's, as single points on the r²SCAN structure. The slab and the free atoms are each neutral, and each the lowest that a few starting spins led to. The other methods start from r²SCAN's electronic states, and only rVV10 has long-range dispersion. Nothing relaxes, so it's more than a desorption energy.", "eV": {"r²SCAN": 8.75, "r²SCAN+rVV10": 9.15, "PBEsol": 10.38, "RPBE": 8.31}, "the_methods": "agree that it costs energy", "spread_eV": 2.07, "spread_%_of_r²SCAN's": 23.6, "moments_in_r²SCAN_μB": {"free Mo": 6, "the slab that is left": 0.02}}, "trials_in_r²SCAN": [{"kick_eV": 10.89, "outcome": "the Mo turned back", "after_fs": 263, "steps_calculated": 101, "highest_rise_Å": 4.35, "gained_by_changes_of_spin_state_eV": 0.04, "drift_of_the_total_energy_%_of_the_kick": 0.0}, {"kick_eV": 11.49, "outcome": "Mo leaves", "after_fs": 235, "steps_calculated": 92, "highest_rise_Å": 5.09, "kinetic_energy_along_the_normal_eV": 0.34, "binding_that_remains_eV": 0.13, "spare_eV": 0.21, "gained_by_changes_of_spin_state_eV": 0.04, "drift_of_the_total_energy_%_of_the_kick": 0.0}, {"kick_eV": 12.55, "outcome": "Mo leaves", "after_fs": 169, "steps_calculated": 71, "highest_rise_Å": 5.17, "kinetic_energy_along_the_normal_eV": 1.9, "binding_that_remains_eV": 0.13, "spare_eV": 1.77, "gained_by_changes_of_spin_state_eV": 0.01, "drift_of_the_total_energy_%_of_the_kick": 0.1}], "the_slowest_flight_that_left": {"about": "In r²SCAN, after the kick of 11.49 eV. The rise, the kinetic energy and the pull are along the normal, for the centre of mass of the kicked atoms with any ligands that hung on them, less any that have broken away. Their moment is that within the PAW spheres, which hold only part of it.", "columns": ["fs", "rise_Å", "kinetic_energy_eV", "the_cell's_potential_energy_eV", "pull_back_eV_per_Å", "moment_μB"], "rows": [[10.65, 0.5, 10.25, 1.08, 3.76, 0.0], [22.99, 1.04, 8.6, 2.28, 2.28, 1.44], [36.33, 1.57, 7.44, 3.85, 2.32, 2.6], [48.32, 2.02, 6.3, 4.68, 2.67, 3.24], [64.24, 2.55, 4.87, 5.65, 2.72, 3.73], [81.08, 3.04, 3.5, 7.04, 2.91, 3.95], [100.73, 3.5, 2.16, 8.67, 2.75, 4.13], [131.6, 4.03, 1.0, 8.99, 1.17, 4.41], [170.08, 4.5, 0.53, 9.46, 0.64, 4.48], [226.22, 5.02, 0.35, 9.18, 0.23, 4.54]], "hardest_pull_eV_per_Å": 3.76, "at_a_rise_of_Å": 0.5, "as_Mo_comes_clear": {"angle_from_the_normal_deg": 51, "kinetic_energy_of_its_sideways_motion_eV": 0.53, "kinetic_energy_of_the_slab_eV": 1.74, "largest_move_of_an_atom_of_the_slab_Å": 1.42}}, "least_energy_of_a_particle_that_could_give_the_kick": {"about": "By the kinematics of one elastic head-on collision, from the r²SCAN threshold. They hold only for one direct hit from behind the atom, as by an electron that has crossed a thin foil, and aren't thresholds for a plasma's ions.", "an_ion_eV": {"He": 72.8, "Ne": 19.5, "Ar": 13.5, "Kr": 11.2, "Xe": 11.5}, "an_electron_keV": 361.0}, "tests_of_the_method": {"The frozen removal energy in r²SCAN on a shifted 4×4 mesh": {"eV": 8.76, "difference_eV": 0.01, "difference_%": 0.1}}, "structure": {"about": "In Å, with atoms counted from 0.", "cell": [[10.428, 0.0, 0.0], [-3.792, 8.044, 0.0], [0.0, 0.0, 24.0]], "symbols": ["Mo", "Mo", "Mo", "Mo", "Mo", "Mo", "Mo", "Mo", "Mo", "Mo", "Mo", "Mo", "Mo", "Mo", "Mo", "Mo", "Mo", "Mo", "Mo", "Mo", "Mo", "Mo", "Mo", "Mo", "Mo", "Mo", "Mo", "Mo", "Mo", "Mo", "Mo", "Mo", "Mo", "Mo", "Mo", "Mo", "Mo", "Mo", "Mo", "Mo", "Mo", "Mo", "Mo", "Mo", "Mo", "Mo", "Mo", "Mo", "Mo", "Mo", "Mo", "Mo", "Mo", "Mo", "Mo", "Mo", "Mo", "Mo", "Mo", "Mo", "N", "N", "N"], "positions": [[-0.474, 4.692, 2.0], [0.0, 7.373, 2.0], [1.422, 0.67, 2.0], [1.896, 3.352, 2.0], [2.37, 6.033, 2.0], [4.266, 2.011, 2.0], [4.74, 4.692, 2.0], [5.214, 7.373, 2.0], [6.636, 0.67, 2.0], [7.11, 3.352, 2.0], [-2.844, 6.033, 2.0], [-0.948, 2.011, 2.0], [0.948, 5.362, 4.223], [5.214, 0.0, 4.223], [2.844, 1.341, 4.223], [3.318, 4.022, 4.223], [3.792, 6.703, 4.223], [5.688, 2.681, 4.223], [6.162, 5.362, 4.223], [0.0, 0.0, 4.223], [8.058, 1.341, 4.223], [-1.896, 4.022, 4.223], [-1.422, 6.703, 4.223], [0.474, 2.681, 4.223], [2.377, 6.022, 6.435], [6.627, 0.671, 6.459], [4.258, 2.026, 6.434], [4.746, 4.697, 6.459], [5.206, 7.389, 6.434], [7.117, 3.34, 6.435], [-2.852, 6.034, 6.459], [1.429, 0.659, 6.435], [-0.941, 2.016, 6.459], [-0.482, 4.707, 6.434], [0.007, 7.378, 6.459], [1.888, 3.352, 6.459], [3.79, 6.706, 8.717], [8.056, 1.34, 8.669], [5.693, 2.683, 8.724], [6.166, 5.349, 8.622], [0.005, 0.002, 8.724], [-1.898, 4.025, 8.717], [-1.424, 6.703, 8.669], [2.842, 1.343, 8.717], [0.478, 2.667, 8.623], [0.953, 5.364, 8.724], [5.218, -0.014, 8.622], [3.316, 4.022, 8.669], [5.26, 7.274, 10.786], [-0.941, 2.028, 10.89], [7.083, 3.413, 10.874], [-2.865, 6.042, 10.89], [1.395, 0.732, 10.874], [-0.427, 4.593, 10.786], [0.007, 7.39, 10.89], [4.313, 1.912, 10.786], [1.875, 3.361, 10.89], [2.343, 6.095, 10.874], [6.615, 0.679, 10.89], [4.747, 4.709, 10.89], [2.19, -0.96, 11.971], [3.138, 4.403, 11.971], [4.086, 9.766, 11.971]], "held_atoms": [0, 1, 2, 3, 4, 5, 6, 7, 8, 9, 10, 11, 12, 13, 14, 15, 16, 17, 18, 19, 20, 21, 22, 23], "kicked_atoms": [49], "direction_of_the_kick": [0, 0, 1], "moves_of_over_0.2_Å_by_the_end_of_the_trial_at_11.49_eV": {"Mo 49": [-1.37, 0.22, 5.09], "Mo 50": [0.21, 0.06, 0.2], "Mo 51": [0.19, 0.04, 0.12], "Mo 55": [0.16, 0.14, 0.16], "Mo 56": [0.3, 0.04, 0.04], "Mo 58": [-0.16, -0.13, 0.11], "Mo 59": [0.2, 0.08, 0.13], "N 60": [-0.07, 0.43, 0.02], "N 61": [0.21, 0.07, 0.14], "N 62": [-1.33, 0.33, 0.37]}}, "run_times": ["r²SCAN relaxation in VASP (63 atoms): 882 s on 32 vCPUs (AMD EPYC).", "single point in VASP (r²SCAN), 6 runs (62 to 63 atoms): 456 to 813 s each on 32 vCPUs (AMD EPYC, Intel Xeon).", "single points of a free atom or molecule in VASP, in several spin states (r²SCAN) (1 atoms): 260 s on 16 vCPUs (AMD EPYC).", "a leg of a r²SCAN trajectory in VASP, 11 runs (63 atoms): 1,980 to 5,635 s each on 32 vCPUs (AMD EPYC, Intel Xeon).", "single points in VASP (r²SCAN, r²SCAN+rVV10, PBEsol, RPBE), 2 runs (62 to 63 atoms): 451 to 501 s each on 32 vCPUs (AMD EPYC, Intel Xeon).", "single points of a free atom or molecule in VASP, in several spin states (r²SCAN, r²SCAN+rVV10, PBEsol, RPBE) (1 atoms): 277 s on 16 vCPUs (AMD EPYC).", "r²SCAN single point in VASP, with Bader's charges by critic2 (63 atoms): 227 s on 32 vCPUs (AMD EPYC)."]}